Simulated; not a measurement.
{"formula": "Cu5NiS4", "space_group": "Pmmn", "property": "electric field gradients and quadrupole couplings", "method": {"name": "r²SCAN", "program": "our DFT code", "known_error": "In our tests on 74 crystals, none a known magnet or with a U, 83 quadrupole couplings lay typically 10% from the measured ones, but small ones can be far off, and in four salts with nearly degenerate d orbitals Fe's Mössbauer splittings were mostly 1.6 to 3 times too large."}, "notes": ["The gradients are for atoms at rest. Vzz is the tensor's principal value of largest size. A coupling is the size of eQVzz/h, for the isotope's tabulated quadrupole moment Q (Stone, IAEA, INDC(NDS)-0833, 2021). A site's number counts its element's sites in the structure's order.", "The gradient at Ni is less sure than the known error says. In our repeats of gradients over 0.3 × 10²¹ V/m² that passed our other checks, our DFT code's and VASP's sizes differed by over a quarter at 17 of 48 sites of Ni and 12 of 44 of Ir, against 4% of all others.", "The gradients are those of the magnetic state, whose order, uneven filling of the orbitals or slight distortion can give a site a gradient or an asymmetry that the structure's symmetry forbids. Where it makes a site's atoms differ, the largest is given. An NQR line leaves out the hyperfine field of that order, which would split it.", "The remaining notes are on the crystal's structure and ground state.", "r²SCAN can give a metal moments that are too large, or that the real one lacks, and can choose the wrong order."], "caution": "Some of these results are doubtful; see the notes after them.", "structure": {"origin_choice": 2, "cell": {"a": 7.521, "b": 7.671, "c": 5.398}, "sites": [["Cu", "2a", 0.25, 0.25, 0.231], ["Cu", "8g", -0.0088, 0.0225, 0.7499], ["Ni", "2b", 0.25, 0.75, 0.7247], ["S", "4e", 0.25, 0.4929, 0.5146], ["S", "4f", 0.5125, 0.25, 0.0189]], "relaxed_in": "r²SCAN", "starting_structure": "a calculated one from the Alexandria database"}, "values": {"sites": {"Cu1": {"Vzz_1e21_V_per_m2": -3.33, "asymmetry": 0.37, "Vzz_axis": "along a", "isotope": "63Cu", "quadrupole_coupling_size_MHz": 17.7, "highest_NQR_line_MHz": 9.05}, "Cu2": {"Vzz_1e21_V_per_m2": 2.54, "asymmetry": 0.69, "Vzz_axis": "at 81° to its shortest bond (to S)", "isotope": "63Cu", "quadrupole_coupling_size_MHz": 13.5, "highest_NQR_line_MHz": 7.28}, "Ni": {"Vzz_1e21_V_per_m2": 3.05, "asymmetry": 0.27, "isotope": "61Ni", "quadrupole_coupling_size_MHz": 12.0, "highest_NQR_line_MHz": 6.05}, "S1": {"Vzz_1e21_V_per_m2": -7.42, "asymmetry": 0.03, "isotope": "33S", "quadrupole_coupling_size_MHz": 12.5, "highest_NQR_line_MHz": 6.23}, "S2": {"Vzz_1e21_V_per_m2": 3.22, "asymmetry": 0.8, "isotope": "33S", "quadrupole_coupling_size_MHz": 5.4, "highest_NQR_line_MHz": 2.98}}}, "ground_state": {"method": "r²SCAN", "program": "our DFT code", "energy_above_hull_meV_per_atom": 64, "magnetic_order": "antiferromagnetic"}, "notes_on_the_results": {"notes": ["By Löwdin's projections, Cu1's d orbitals hold 9.75 electrons, and dxy + dx²−y² − (dxz + dyz)/2 − dz² is +0.01, with z along the axis of Vzz; Cu2's d orbitals hold 9.76 electrons, and dxy + dx²−y² − (dxz + dyz)/2 − dz² is 0.00, with z along the axis of Vzz. These counts move charge from anions to cations, so they compare only between sites with like neighbours, and to about 0.03 electron. A positive imbalance makes Vzz more positive, but uneven p orbitals, which aren't counted, often outweigh it.", "At Ni, S1 and S2, a coarser mesh of k-points may change the gradient by up to a quarter, or by 0.04 × 10²¹ V/m² where it is small.", "Where the asymmetry is near 1, Vzz's sign and axis say little."]}, "run_times": {"this_property": ["Our DFT code, r²SCAN single point with electric field gradients, 2 runs (20 atoms, spin-polarised): 3.0 min (280 k-points) and 7.7 min (576 k-points) on 16 vCPUs (Intel Xeon).", "Our DFT code, r²SCAN single point (20 atoms, 280 k-points, spin-polarised): 3.6 min on 16 vCPUs (Intel Xeon).", "Together these used 3.8 vCPU-hours."]}}